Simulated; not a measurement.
{"formula": "Ca3Cu7Si4", "space_group": "C2/m", "property": "electric field gradients and quadrupole couplings", "method": {"name": "r²SCAN", "program": "dft", "known_error": "In our tests on 74 crystals, 83 quadrupole couplings of various elements lay typically 10% from the measured ones, and within 25% four times in five, though small ones can be far off."}, "notes": ["The gradients are for atoms at rest. Vzz is the tensor's principal value of largest size. A coupling is the size of eQVzz/h, for the isotope's tabulated quadrupole moment Q (Stone, IAEA, INDC(NDS)-0833, 2021). A site's number counts its element's sites in the structure's order."], "caution": "Some of these results are doubtful; see the notes after them.", "structure": {"cell": {"a": 15.093, "b": 4.026, "c": 9.621, "beta": 128.04}, "sites": [["Ca", "2a", 0, 0, 0], ["Ca", "4i", 0.3064, 0, 0.3056], ["Cu", "2c", 0, 0, 0.5], ["Cu", "4i", 0.1228, 0, 0.8496], ["Cu", "4i", 0.3056, 0, 0.6093], ["Cu", "4i", 0.4981, 0, 0.2753], ["Si", "4i", 0.1043, 0, 0.3919], ["Si", "4i", 0.3214, 0, 0.9868]], "relaxed_in": "r²SCAN", "starting_structure": "a calculated one from the Alexandria database"}, "values": {"sites": {"Ca1": {"Vzz_1e21_V_per_m2": -3.48, "asymmetry": 0.53, "isotope": "43Ca", "quadrupole_coupling_size_MHz": 3.43, "highest_NQR_line_MHz": 0.714}, "Ca2": {"Vzz_1e21_V_per_m2": 1.85, "asymmetry": 0.26, "isotope": "43Ca", "quadrupole_coupling_size_MHz": 1.82, "highest_NQR_line_MHz": 0.388}, "Cu1": {"Vzz_1e21_V_per_m2": -3.69, "asymmetry": 0.7, "Vzz_axis": "at 16° to its shortest bond (to Si)", "isotope": "63Cu", "quadrupole_coupling_size_MHz": 19.6, "highest_NQR_line_MHz": 10.6}, "Cu2": {"Vzz_1e21_V_per_m2": -2.78, "asymmetry": 0.33, "Vzz_axis": "along b", "isotope": "63Cu", "quadrupole_coupling_size_MHz": 14.8, "highest_NQR_line_MHz": 7.54}, "Cu3": {"Vzz_1e21_V_per_m2": 4.21, "asymmetry": 0.62, "Vzz_axis": "along c", "isotope": "63Cu", "quadrupole_coupling_size_MHz": 22.4, "highest_NQR_line_MHz": 11.9}, "Cu4": {"Vzz_1e21_V_per_m2": 4.71, "asymmetry": 0.33, "Vzz_axis": "along c", "isotope": "63Cu", "quadrupole_coupling_size_MHz": 25.0, "highest_NQR_line_MHz": 12.7}, "Si1": {"Vzz_1e21_V_per_m2": 1.23, "asymmetry": 0.06}, "Si2": {"Vzz_1e21_V_per_m2": 3.89, "asymmetry": 0.88}}}, "ground_state": {"method": "r²SCAN", "program": "dft", "energy_above_hull_meV_per_atom": 49, "magnetic_order": "none"}, "notes_on_the_results": {"notes": ["By Löwdin's projections, Cu1's d orbitals hold 9.75 electrons, and dxy + dx²−y² − (dxz + dyz)/2 − dz² is +0.08, with z along the axis of Vzz; Cu3's d orbitals hold 9.74 electrons, and dxy + dx²−y² − (dxz + dyz)/2 − dz² is −0.06, with z along the axis of Vzz; Cu4's d orbitals hold 9.72 electrons, and dxy + dx²−y² − (dxz + dyz)/2 − dz² is −0.07, with z along the axis of Vzz. These counts move charge from anions to cations, so they compare only between sites with like neighbours, and to about 0.03 electron. A positive imbalance makes Vzz more positive, but uneven p orbitals, which aren't counted, often outweigh it.", "At Ca1, Ca2, Si1 and Si2, a coarser mesh of k-points may change the gradient by up to a quarter, or by 0.04 × 10²¹ V/m² where it is small.", "Where the asymmetry is near 1, Vzz's sign and axis say little."]}, "run_times": {"this_property": ["r²SCAN single point with electric field gradients, 2 runs (14 atoms): 26 s (375 k-points) and 43 s (882 k-points) on 16 vCPUs (AMD EPYC).", "r²SCAN single point (14 atoms, 375 k-points): 26 s on 16 vCPUs (AMD EPYC).", "Together these used 25 vCPU-minutes."]}}